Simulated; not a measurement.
{"formula": "Pb2Cu(BO3)2", "space_group": "P2_1/c", "property": "magnetic ground state among collinear orders", "method": {"name": "r²SCAN+U (U = 3 eV on Cu)", "program": "dft", "known_error": "It can choose the wrong order, or give one to a crystal that really has none, and on three antiferromagnets of divalent Cu in our tests, r²SCAN with a U made the strongest coupling 1.3 to 1.9 times the measured one. Its competing phases and elements may have used one too. Put on one zero, their energies agreed within 0.13 meV per atom in nine of ten, but about one magnetic run in fifty ended in another state."}, "notes": ["The moments are spins alone, and a site's is that within a sphere whose radius is about 0.4 of its atom's shortest bond.", "A label such as O1 counts that element's sites, in the structure's order.", "The values with spin–orbit coupling rest on a further run, with no atom moved and the spins started along c. All the others leave it out.", "In our tests on ten oxides and oxychlorides of divalent Cu, the gap in r²SCAN with a U missed measured ones by 0.4 eV on average, and was from 1.0 too narrow to 0.4 too wide.", "Where Cu is beyond divalent, the gap and the moments can be false: r²SCAN with a U gave both to LaCuO₃, whose films are paramagnetic metals (Wang et al., arXiv:2504.07369, 2025)."], "caution": "Some of these results are doubtful; see the notes after them.", "structure": {"cell": {"a": 5.656, "b": 8.805, "c": 6.204, "beta": 115.32}, "sites": [["Pb", "4e", 0.3065, 0.1086, 0.6609], ["Cu", "2a", 0, 0, 0], ["B", "4e", 0.2354, 0.7487, 0.8433], ["O", "4e", 0.0095, 0.6812, 0.3206], ["O", "4e", 0.2366, 0.5948, 0.7931], ["O", "4e", 0.4721, 0.6776, 0.4151]], "relaxed_in": "r²SCAN+U (U = 3 eV on Cu)", "starting_structure": "a calculated one from the Materials Project"}, "values": {"magnetic_order": "ferromagnetic", "kind_of_order_is_decided_in_this_method": false, "net_moment_μB_per_formula_unit": 1.0, "magnetisation_T": 0.083, "site_moments_μB": {"Cu": 0.7, "O1": 0.06, "O2": 0.06}, "with_spin_orbit": {"sizes_of_spin_moments_μB": {"Cu": 0.69}, "net_spin_moment_μB_per_formula_unit": 1.0}, "without_it_on_the_same_k_points": {"sizes_of_spin_moments_μB": {"Cu": 0.7}, "net_spin_moment_μB_per_formula_unit": 1.0}, "list_of_orders": [{"order": "parallel spins", "energy_meV_per_magnetic_atom": 0}, {"order": "spins opposed in all of the Cu–Cu pairs at 5.39 Å, all at 5.66 Å and none at 6.20 Å", "energy_meV_per_magnetic_atom": 0.0}, {"order": "spins opposed in half of the Cu–Cu pairs at 5.39 Å, all at 5.66 Å and none at 6.20 Å", "energy_meV_per_magnetic_atom": 0.1}, {"order": "spins opposed in none of the Cu–Cu pairs at 5.39 Å, all at 5.66 Å and none at 6.20 Å", "energy_meV_per_magnetic_atom": 0.1}]}, "ground_state": {"method": "r²SCAN+U", "program": "dft", "energy_above_hull_meV_per_atom": 0}, "notes_on_the_results": {"notes": ["By their coarse meshes of k-points, the list's energies can be several meV off.", "The lowest orders that were compared lie within 1 meV per magnetic atom of each other, so in this method the crystal would order only below about 10 K, if at all, unless other pairs of spins couple more strongly.", "The magnetic order is undecided, since the lowest states are too close to rank with confidence. One of them has opposed spins and no net moment, and the values are for another.", "This is the lowest state found from nine collinear starts. The list's distances and energies, per Cu, are from rougher runs with fewer k-points, on the structure relaxed from parallel spins. With the full k-points, and relaxed only where that promised a gain, the best other state lies within 0.1 meV per Cu of it. The gap depends on the order: in r²SCAN+U and on the same k-points, another state, with opposed spins and no net moment, has a gap that is 0.19 eV wider. The list leaves out further states, from +0.1 up.", "The electrons with a U may settle in several states, and this is the lowest that a search found in this cell."]}}